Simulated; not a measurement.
{"material": "amorphous SiO₂/largely crystalline HfO₂ with an oxide layer of 75% W and 25% Ge", "family": "dipole layers between amorphous silica and largely crystalline hafnia", "design": {"dopant": "W", "codopant": "Ge", "share": 25}, "added_cations_1e14_per_cm2": {"Ge": 1.81, "W": 5.44}, "method": "Learned potentials made this structure. NEP89 quenched the two films, and PET-MAD relaxed them, and then, with every mass set to 25 u, melted the middle of the stack at 5000 K, held it at 3200 K for 4.5 ps, cooled it to 1400 K in 9 ps and then to 100 K, and relaxed it. r²SCAN at 500 eV (PAW, Γ point, dipole correction) then relaxed it for up to 12 steps, towards 0.12 eV/Å. Atoms tagged 0 stayed where the potentials put them, and those tagged 2 moved as one body. The undoped stacks' and crystalline oxides' values were calculated beforehand in the DFT code, with the same PAW files. A threshold shift is the vacuum step of a blank, which is the same stack with a layer of HfO₂, less this stack's.", "check_against_measurements": "This method missed its check: for six elements, differences between mean shifts were 0.32 V off, where 0.25 was allowed and predicting no change gives 0.44. That supports a large change's direction, and not its size. The other quantities are unchecked. No measured shift was compared for Ge. No measured shift was compared for W.", "limits": "There is no silicon channel, gate metal or fixed charge, and the layer was put at the interface by hand. The potentials have no explicit long-range electrostatics. PET-MAD's energies favour large dipoles more than r²SCAN's do, so it probably exaggerates differences between layers. The slab's free faces can set its gap. The melt's height is fixed by an assumed volume for each oxide, which the added thickness mostly repeats.", "note": "This is one small glass. Its step scatters from glass to glass by 0.6 to 1.2 V, depending on the layer, so only the mean of many is a prediction. A state's shares are as the DFT code divides it among the atoms, and another division would give other shares.", "zero_of_the_shifts": "The blank only adds HfO₂ to HfO₂, which should shift nothing, yet its vacuum step lies 0.26 ± 0.05 V from that of the stack with no layer, for an unknown cause. So the zero of these shifts is unsure by about that much, and those from the blank were mostly more negative than the measured ones.", "threshold_shift_of_all_cells_V": {"mean": -0.291, "standard_error": 0.09, "cells": 120, "mean_from_the_stack_with_no_layer": -0.028}, "r2SCAN": {"vacuum_step_hafnia_less_silica_eV": -1.234, "slab_gap_eV": 2.294, "highest_filled_state_shares": {"O": 0.95, "Si": 0.01, "Hf": 0.04, "W": 0.0, "Ge": 0.0}, "lowest_empty_state_shares": {"O": 0.38, "Si": 0.01, "Hf": 0.01, "W": 0.59, "Ge": 0.0}, "threshold_shift_V": -0.131, "largest_force_left_eV_per_angstrom": 0.119, "dopants": {"Ge": {"effective_coordination_number": 4.29, "oxygen_bond_angstrom": 1.785, "share_of_its_oxygens_on_Si": 0.11, "share_of_its_oxygens_on_Hf": 0.78}, "W": {"effective_coordination_number": 4.34, "oxygen_bond_angstrom": 1.822, "share_of_its_oxygens_on_Si": 0.27, "share_of_its_oxygens_on_Hf": 0.38}}, "Si_O_Si_bridges": 42, "oxygens_on_one_Si": 12, "O_O_bonds": 0}, "structure_from_the_learned_potentials": {"cell_angstrom": [10.5, 10.5, 30.0], "elements": "O O O O O Si Si O Si Si Si Si O O O O O O Si O O O Si O Si Si O Si Si O O O O O O Si O O O O Si O O O O Si Si Si O O O Si Si Si O O O O O O O Si O O O Si O O Si Si O O Hf O O O Hf Hf O O O O Hf O O Hf O O Hf O Hf O O O Hf O O O O O Hf Hf O O O O O O O Hf O O O O O O O Hf Hf Hf Hf O O O O O Hf O O Hf Hf O O Hf Hf O O Hf Hf O Hf Hf O O O W O O O O O O W O O W O O W O O Ge O O O O O W O O Ge W O O", "tags": "000111011101001011000011101100111010001100010100101011000010011110001111122112112121112111222211122221122222211211121122211122222212112112111221111111111111111111111111111111", "positions_angstrom": [[0.65, 7.372, 8.527], [7.923, 1.244, 8.755], [8.606, 9.774, 5.742], [1.53, 6.344, 13.133], [5.961, 8.939, 17.912], [9.068, 6.689, 11.321], [7.054, 9.508, 6.185], [9.09, 7.674, 10.055], [8.66, 2.667, 9.04], [6.547, 5.984, 9.706], [3.577, 5.791, 7.117], [2.4, 8.575, 18.324], [9.646, 9.429, 8.05], [1.666, 3.479, 5.19], [0.463, 9.29, 10.326], [0.365, 2.667, 7.288], [6.194, 2.733, 11.9], [2.723, 7.053, 10.873], [6.63, 6.561, 6.92], [2.725, 1.775, 6.812], [2.504, 6.864, 6.518], [7.392, 6.573, 8.365], [2.862, 3.28, 11.35], [2.084, 2.828, 9.996], [7.181, 3.964, 11.373], [6.426, 0.661, 8.493], [5.425, 0.642, 9.806], [0.665, 5.03, 12.679], [10.016, 9.482, 6.482], [9.395, 3.806, 5.418], [10.109, 2.121, 9.499], [10.241, 5.568, 11.41], [3.498, 7.61, 17.594], [0.58, 0.2, 6.299], [7.665, 0.122, 16.498], [1.262, 1.297, 7.302], [8.175, 3.65, 7.731], [7.003, 2.709, 5.491], [8.37, 3.366, 10.47], [5.059, 6.647, 9.839], [0.353, 3.848, 6.142], [1.536, 0.612, 8.73], [5.041, 6.431, 7.209], [1.675, 3.816, 12.348], [3.737, 4.37, 6.372], [2.383, 7.509, 12.407], [5.783, 1.675, 5.8], [3.136, 2.977, 5.806], [9.086, 7.506, 12.697], [4.432, 2.27, 5.073], [6.208, 4.429, 10.061], [7.929, 3.869, 6.144], [3.572, 5.931, 10.025], [1.047, 1.601, 9.957], [6.676, 9.743, 7.758], [6.801, 7.912, 6.015], [5.627, 1.62, 7.435], [6.175, 0.134, 5.359], [3.717, 7.81, 13.302], [0.434, 5.36, 6.758], [0.163, 8.031, 6.065], [10.2, 8.464, 9.216], [1.05, 0.923, 11.435], [7.61, 6.0, 10.993], [2.237, 3.791, 16.172], [0.928, 6.899, 6.971], [2.892, 5.455, 8.549], [7.207, 5.324, 6.033], [0.591, 9.915, 11.793], [8.66, 4.039, 14.218], [3.689, 4.631, 10.969], [1.674, 8.957, 12.511], [10.107, 2.544, 19.477], [1.486, 0.181, 22.914], [10.23, 8.286, 24.924], [2.982, 4.121, 21.089], [8.84, 6.359, 16.756], [3.233, 1.598, 23.397], [10.107, 3.315, 17.496], [6.732, 2.173, 17.522], [6.734, 0.228, 24.868], [10.178, 0.91, 17.021], [10.231, 6.846, 23.4], [6.216, 7.585, 12.642], [4.579, 5.334, 16.32], [8.492, 5.1, 20.774], [4.982, 7.961, 23.11], [5.674, 8.674, 20.565], [1.506, 10.205, 20.829], [4.699, 3.329, 19.495], [4.982, 9.434, 24.499], [8.493, 5.432, 22.914], [3.232, 0.228, 24.87], [8.479, 7.958, 23.112], [8.561, 1.963, 16.556], [10.367, 1.343, 21.168], [8.648, 6.392, 19.149], [6.728, 8.287, 24.927], [4.982, 2.712, 23.107], [6.734, 5.477, 24.869], [4.982, 4.184, 24.497], [1.614, 5.696, 20.724], [6.831, 6.467, 21.161], [10.235, 5.477, 24.874], [3.232, 5.479, 24.872], [3.233, 8.288, 24.924], [8.493, 0.181, 22.914], [1.485, 5.431, 22.915], [10.234, 0.226, 24.872], [9.989, 8.018, 19.677], [10.476, 4.171, 20.584], [8.483, 2.71, 23.112], [3.345, 6.538, 21.279], [10.286, 9.218, 21.36], [9.571, 8.208, 17.577], [1.482, 7.959, 23.113], [0.22, 9.937, 19.079], [4.903, 5.167, 20.77], [3.231, 6.849, 23.399], [6.73, 6.848, 23.4], [1.483, 9.434, 24.499], [4.856, 0.256, 16.15], [6.617, 4.01, 21.02], [8.17, 8.95, 19.856], [4.987, 0.185, 22.914], [10.234, 3.037, 24.921], [8.483, 9.432, 24.499], [6.731, 3.038, 24.923], [1.485, 2.709, 23.11], [1.485, 4.183, 24.499], [8.677, 0.061, 20.865], [3.235, 3.037, 24.924], [5.181, 6.202, 18.988], [4.598, 10.18, 20.804], [6.732, 1.6, 23.398], [10.241, 6.584, 21.214], [8.486, 1.252, 19.266], [8.486, 4.183, 24.498], [6.764, 7.574, 19.391], [6.818, 1.148, 21.259], [6.659, 2.444, 19.638], [10.234, 1.596, 23.397], [4.984, 5.434, 22.913], [3.05, 9.285, 21.603], [10.176, 4.529, 13.843], [5.356, 8.578, 13.699], [3.783, 2.038, 11.807], [8.636, 7.41, 15.128], [8.614, 2.467, 14.66], [7.212, 9.469, 14.11], [2.111, 5.102, 18.784], [8.348, 3.657, 19.357], [5.041, 6.791, 17.02], [2.995, 9.802, 19.202], [3.083, 1.372, 21.048], [8.892, 8.858, 14.031], [9.761, 9.94, 12.707], [6.9, 6.697, 17.291], [5.564, 1.035, 11.629], [8.29, 4.765, 15.637], [0.323, 5.773, 16.798], [10.477, 9.705, 17.136], [1.691, 2.554, 18.9], [7.748, 4.355, 12.888], [1.51, 7.597, 19.379], [5.387, 0.75, 19.102], [5.314, 7.852, 15.411], [1.204, 4.316, 17.403], [4.9, 10.239, 12.894], [9.998, 9.55, 15.26], [3.079, 2.783, 19.962], [6.044, 0.195, 17.368], [7.131, 0.357, 11.751], [1.615, 9.088, 17.001]]}, "structure_after_r2SCAN": {"cell_angstrom": [10.5, 10.5, 30.0], "elements": "O O O O O Si Si O Si Si Si Si O O O O O O Si O O O Si O Si Si O Si Si O O O O O O Si O O O O Si O O O O Si Si Si O O O Si Si Si O O O O O O O Si O O O Si O O Si Si O O Hf O O O Hf Hf O O O O Hf O O Hf O O Hf O Hf O O O Hf O O O O O Hf Hf O O O O O O O Hf O O O O O O O Hf Hf Hf Hf O O O O O Hf O O Hf Hf O O Hf Hf O O Hf Hf O Hf Hf O O O W O O O O O O W O O W O O W O O Ge O O O O O W O O Ge W O O", "tags": "000111011101001011000011101100111010001100010100101011000010011110001111122112112121112111222211122221122222211211121122211122222212112112111221111111111111111111111111111111", "positions_angstrom": [[0.65, 7.372, 8.527], [7.923, 1.244, 8.755], [8.606, 9.774, 5.742], [1.513, 6.369, 13.082], [5.89, 9.132, 17.71], [9.043, 6.704, 11.271], [7.054, 9.508, 6.185], [9.056, 7.704, 10.019], [8.649, 2.674, 9.041], [6.508, 6.02, 9.675], [3.577, 5.791, 7.117], [2.362, 8.759, 18.113], [9.646, 9.429, 8.05], [1.666, 3.479, 5.19], [0.5, 9.273, 10.299], [0.365, 2.667, 7.288], [6.109, 2.864, 11.856], [2.669, 7.102, 10.817], [6.63, 6.561, 6.92], [2.725, 1.775, 6.812], [2.504, 6.864, 6.518], [7.392, 6.573, 8.365], [2.829, 3.334, 11.328], [2.075, 2.863, 9.965], [7.147, 4.043, 11.323], [6.426, 0.661, 8.493], [5.433, 0.665, 9.803], [0.633, 5.072, 12.624], [10.016, 9.482, 6.482], [9.395, 3.806, 5.418], [10.1, 2.134, 9.505], [10.224, 5.592, 11.34], [3.44, 7.774, 17.376], [0.58, 0.2, 6.299], [7.582, 0.33, 16.322], [1.262, 1.297, 7.302], [8.175, 3.65, 7.731], [7.003, 2.709, 5.491], [8.334, 3.383, 10.458], [5.03, 6.693, 9.834], [0.353, 3.848, 6.142], [1.536, 0.612, 8.73], [5.041, 6.431, 7.209], [1.624, 3.84, 12.312], [3.737, 4.37, 6.372], [2.348, 7.542, 12.357], [5.783, 1.675, 5.8], [3.136, 2.977, 5.806], [9.071, 7.523, 12.637], [4.432, 2.27, 5.073], [6.18, 4.462, 9.975], [7.929, 3.869, 6.144], [3.545, 5.971, 10.015], [1.048, 1.625, 9.942], [6.676, 9.743, 7.758], [6.801, 7.912, 6.015], [5.627, 1.62, 7.435], [6.175, 0.134, 5.359], [3.709, 7.833, 13.199], [0.434, 5.36, 6.758], [0.163, 8.031, 6.065], [10.201, 8.465, 9.206], [1.069, 0.932, 11.408], [7.586, 6.005, 10.947], [2.211, 4.004, 15.932], [0.928, 6.899, 6.971], [2.892, 5.455, 8.549], [7.207, 5.324, 6.033], [0.577, 9.936, 11.749], [8.611, 4.13, 14.141], [3.661, 4.687, 10.978], [1.616, 8.973, 12.523], [10.073, 2.778, 19.286], [1.446, 0.417, 22.701], [10.19, 8.522, 24.711], [2.931, 4.333, 20.896], [8.8, 6.484, 16.658], [3.193, 1.834, 23.184], [10.109, 3.493, 17.312], [6.651, 2.372, 17.334], [6.694, 0.464, 24.656], [10.135, 1.079, 16.782], [10.191, 7.082, 23.187], [6.192, 7.707, 12.418], [4.56, 5.464, 16.179], [8.44, 5.315, 20.584], [4.942, 8.197, 22.897], [5.628, 8.898, 20.377], [1.464, 10.42, 20.628], [4.654, 3.551, 19.293], [4.942, 9.67, 24.286], [8.453, 5.669, 22.701], [3.192, 0.465, 24.657], [8.439, 8.195, 22.899], [8.515, 2.153, 16.424], [10.326, 1.565, 20.958], [8.607, 6.592, 18.961], [6.688, 8.523, 24.714], [4.942, 2.948, 22.894], [6.694, 5.713, 24.656], [4.943, 4.42, 24.284], [1.573, 5.915, 20.518], [6.796, 6.692, 20.963], [10.195, 5.714, 24.661], [3.193, 5.715, 24.659], [3.193, 8.525, 24.712], [8.454, 0.417, 22.701], [1.445, 5.667, 22.702], [10.195, 0.463, 24.659], [9.944, 8.227, 19.491], [10.438, 4.399, 20.386], [8.443, 2.946, 22.899], [3.3, 6.753, 21.063], [10.249, 9.438, 21.161], [9.524, 8.378, 17.405], [1.442, 8.195, 22.9], [0.155, 10.147, 18.883], [4.855, 5.38, 20.58], [3.191, 7.085, 23.186], [6.69, 7.084, 23.187], [1.443, 9.67, 24.286], [4.753, 0.487, 15.969], [6.577, 4.231, 20.811], [8.126, 9.159, 19.68], [4.947, 0.421, 22.701], [10.194, 3.273, 24.708], [8.443, 9.669, 24.286], [6.691, 3.274, 24.71], [1.445, 2.946, 22.897], [1.445, 4.419, 24.286], [8.642, 0.287, 20.648], [3.195, 3.273, 24.71], [5.119, 6.423, 18.83], [4.55, 10.396, 20.609], [6.692, 1.836, 23.185], [10.194, 6.803, 21.014], [8.461, 1.473, 19.032], [8.446, 4.419, 24.286], [6.714, 7.806, 19.208], [6.797, 1.381, 21.042], [6.612, 2.664, 19.424], [10.194, 1.832, 23.184], [4.944, 5.67, 22.7], [3.008, 9.511, 21.413], [10.126, 4.624, 13.79], [5.335, 8.646, 13.531], [3.747, 2.092, 11.791], [8.548, 7.493, 15.016], [8.571, 2.551, 14.515], [7.144, 9.545, 13.986], [2.108, 5.295, 18.579], [8.31, 3.876, 19.155], [5.0, 6.94, 16.86], [2.946, 9.986, 18.999], [3.038, 1.597, 20.83], [8.827, 8.928, 13.912], [9.686, 9.974, 12.563], [6.849, 6.849, 17.153], [5.534, 1.146, 11.601], [8.256, 4.816, 15.591], [0.293, 5.947, 16.625], [10.427, 9.885, 16.956], [1.654, 2.775, 18.689], [7.688, 4.467, 12.842], [1.462, 7.796, 19.171], [5.338, 0.96, 18.912], [5.324, 7.952, 15.255], [1.206, 4.496, 17.2], [4.846, 10.312, 12.807], [9.919, 9.656, 15.113], [3.039, 3.01, 19.754], [5.957, 0.396, 17.171], [7.123, 0.54, 11.786], [1.564, 9.277, 16.804]]}, "run_times": ["melt and quench of 2 cells with the learned potential PET-MAD, 64 runs (174 atoms): 2,269 to 6,109 s each on 4 vCPUs (AMD EPYC, Intel Xeon).", "r²SCAN relaxation, 127 runs (174 atoms): 127 to 1,361 s each on 16 vCPUs (AMD EPYC, Intel Xeon).", "HSE06 single point, 4 runs (174 atoms): 421 to 807 s each on 16 vCPUs (AMD EPYC, Intel Xeon)."]}